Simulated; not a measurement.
{"formula": "Mn2BrCl3", "space_group": "C2/m", "property": "altermagnetism and spin splitting", "method": {"name": "r²SCAN+U+rVV10 (U = 1.7 eV on Mn)", "program": "dft", "known_error": "Its classing of a given order agreed with a second analysis for all 137 antiferromagnets in our tests, so it is as sure as the calculated order and structure."}, "notes": ["These values belong to the calculated collinear order, which may well not be the real one, and another order would have others.", "The remaining notes are on the crystal's structure and ground state.", "In our tests on five chlorides and bromides, the gap in r²SCAN with a U was up to 1.5 eV too narrow.", "r²SCAN+U+rVV10 can choose the wrong magnetic order, or give one to a crystal that really has none."], "structure": {"cell": {"a": 15.952, "b": 3.74, "c": 12.92, "beta": 131.52}, "sites": [["Mn", "4i", 0.2519, 0, 0.1257], ["Mn", "4i", 0.2455, 0, 0.6202], ["Br", "4i", 0.1223, 0, 0.1881], ["Cl", "4i", 0.1329, 0, 0.696], ["Cl", "4i", 0.3669, 0, 0.5535], ["Cl", "4i", 0.3646, 0, 0.0532]], "relaxed_in": "r²SCAN+U+rVV10 (U = 1.7 eV on Mn)", "starting_structure": "a calculated one from the Alexandria database"}, "values": {"is_altermagnet": false, "largest_spin_moment_within_a_sphere_μB": 4.49}, "ground_state": {"method": "r²SCAN+U+rVV10", "program": "dft", "energy_above_hull_meV_per_atom": 4, "magnetic_order": "antiferromagnetic"}, "notes_on_the_results": {"notes": ["In the calculated order, spins are parallel out to 3.75 Å, and opposed in all of the Mn2–Mn2 pairs at 6.23 Å and in all of the Mn1–Mn2 pairs at 6.29 Å. An element's sites are numbered as they come in the structure. The real crystal's pattern can be another.", "It isn't an altermagnet, since a translation takes one spin's atoms to the other's, which makes the two spins' bands the same at every k-point. None of the orders that were searched is one."]}}